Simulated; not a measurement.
{"formula": "Ti2Mn3Fe", "space_group": "R-3m", "property": "electric field gradients and quadrupole couplings", "method": {"name": "r²SCAN", "program": "dft", "known_error": "In our tests on 74 crystals, none a known magnet or with a U, 83 quadrupole couplings lay typically 10% from the measured ones, but small ones can be far off, and in four salts with nearly degenerate d orbitals Fe's Mössbauer splittings were mostly 1.6 to 3 times too large."}, "notes": ["The gradients are for atoms at rest. Vzz is the tensor's principal value of largest size. A coupling is the size of eQVzz/h, for the isotope's tabulated quadrupole moment Q (Stone, IAEA, INDC(NDS)-0833, 2021).", "The gradients are those of the magnetic state, whose order, uneven filling of the orbitals or slight distortion can give a site a gradient or an asymmetry that the structure's symmetry forbids. Where it makes a site's atoms differ, the largest is given. An NQR line leaves out the hyperfine field of that order, which would split it.", "The remaining notes are on the crystal's structure and ground state.", "r²SCAN puts the magnetic metals Cr, Fe and Co too low in energy beside many of their compounds, so one that has been made can seem unstable, most of all where that element is among its competing phases.", "r²SCAN can give a metal moments that are too large, or that the real one lacks, and can choose the wrong order."], "caution": "Some of these results are doubtful; see the notes after them.", "values": {"sites": {"Ti": {"Vzz_1e21_V_per_m2": -0.8, "asymmetry": 0.0, "isotope": "49Ti", "quadrupole_coupling_size_MHz": 4.79, "highest_NQR_line_MHz": 1.03}, "Mn": {"Vzz_1e21_V_per_m2": -3.22, "asymmetry": 0.12, "Vzz_axis": "at 38° to its shortest bond (to Fe)", "isotope": "55Mn", "quadrupole_coupling_size_MHz": 25.7, "highest_NQR_line_MHz": 7.67}, "Fe": {"Vzz_1e21_V_per_m2": -4.27, "asymmetry": 0.0}}}, "structure": {"cell": {"a": 4.867, "c": 11.624}, "sites": [["Ti", "6c", 0, 0, 0.375], ["Mn", "9d", 0.5, 0, 0.5], ["Fe", "3a", 0, 0, 0]], "relaxed_in": "r²SCAN", "starting_structure": "a calculated one from the Alexandria database"}, "ground_state": {"method": "r²SCAN", "program": "dft", "energy_above_hull_meV_per_atom": 50, "magnetic_order": "ferrimagnetic"}, "notes_on_the_results": {"notes": ["Among the atoms of Mn, Vzz lies along 3 different directions.", "By Löwdin's projections, Mn's d orbitals hold 5.92 electrons, and dxy + dx²−y² − (dxz + dyz)/2 − dz² is −0.06, with z along the axis of Vzz. These counts move charge from anions to cations, so they compare only between sites with like neighbours, and to about 0.03 electron. A positive imbalance makes Vzz more positive, but uneven p orbitals, which aren't counted, often outweigh it.", "At Ti and Fe, a coarser mesh of k-points may change the gradient by up to a quarter, or by 0.04 × 10²¹ V/m² where it is small."]}, "run_times": {"this_property": ["r²SCAN single point with electric field gradients, 2 runs (6 atoms, spin-polarised): 35 s (13×13×13 k-mesh) and 56 s (17×17×17 k-mesh) on 16 vCPUs (AMD EPYC).", "r²SCAN single point (6 atoms, 11×11×11 k-mesh, spin-polarised): 65 s on 4 vCPUs (AMD EPYC).", "Together these used 29 vCPU-minutes."]}}